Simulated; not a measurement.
{"formula": "KH3Se2O6", "space_group": "Pbcn", "property": "relaxed structure and ground state", "method": {"name": "revPBE", "program": "dft", "in_general": "The crystal is relaxed with density functional theory in a plane-wave PAW code, using revPBE, a GGA functional, with spin. DFT starts from a learned potential's guess (PET-MAD or PET-OMat) where that lies near the starting structure, and from the starting structure too where the guess goes far. A few collinear magnetic orders are tried wherever a moment survives, and the relaxation keeps the starting symmetry unless such an order lowers it. All this is at 0 K, for perfectly ordered crystals, without zero-point energy, spin–orbit coupling, a Hubbard U or long-range dispersion forces.", "caveats": ["In the real crystal, the H of each of the shortest hydrogen bonds lies in one of two places at random. Here it lies midway between them."]}, "caution": "Some of these results are doubtful; see the notes after them.", "structure": {"cell": {"a": 17.711, "b": 6.897, "c": 6.867}, "sites": [["K", "4c", 0, 0.2003, 0.25], ["H", "4c", 0, 0.6336, 0.25], ["H", "8d", 0.1541, 0.0629, 0.54], ["Se", "8d", 0.1372, 0.2831, 0.7956], ["O", "8d", 0.0609, 0.381, 0.6675], ["O", "8d", 0.0969, 0.1012, 0.9232], ["O", "8d", 0.187, 0.1654, 0.6011]], "relaxed_in": "revPBE", "starting_structure": "a calculated one from the Materials Project", "before_relaxation": {"space_group": "Pbcn", "cell": {"a": 16.252, "b": 6.403, "c": 6.478}, "sites": [["K", "4c", 0, 0.1886, 0.25], ["H", "4c", 0, 0.6233, 0.25], ["H", "8d", 0.172, 0.0585, 0.531], ["Se", "8d", 0.1502, 0.308, 0.7908], ["O", "8d", 0.0634, 0.3866, 0.6491], ["O", "8d", 0.1112, 0.1091, 0.9328], ["O", "8d", 0.2069, 0.1785, 0.5914]]}}, "values": {"volume_Å3_per_atom": 17.48, "density_g_per_cm3": 2.34, "formation_energy_eV_per_atom": -0.944, "band_gap_eV": 4.88, "least_direct_gap_eV": 4.9, "magnetic_order": "none"}, "notes_on_the_results": {"notes": ["Relaxed KH₃Se₂O₆: space group Pbcn, 48 atoms in the primitive cell, 17.48 Å³ per atom, 2.34 g/cm³", "Neighbours: K has 8 O at 2.91 to 3.31 Å. H1 has 2 O at 1.22 Å (171° apart). H2 has 1 O at 1.01 Å, and faces 1 O at 1.72 Å (O–H···O 176°). Se has 3 O (1 at 1.69, 1 at 1.75 and 1 at 1.79 Å) [SeO₃ trigonal pyramid]. O1 has 1 H at 1.22 Å, 1 Se at 1.75 Å and 2 K at 3.13 and 3.31 Å. O2 has 1 Se at 1.69 Å and 2 K at 2.91 and 2.95 Å. O3 has 1 H at 1.01 Å and 1 Se at 1.79 Å.", "The strongest bonds, judged by their lengths, form layers, and the shortest contact between those is Se–O at 3.77 Å.", "Formation energy: −0.944 eV per atom, from bcc K (space group Im-3m), H₂ molecules, trigonal Se (space group P3_121) and O₂ molecules.", "Magnetism: no moments survive from a start with parallel spins.", "Band gap (revPBE): 4.88 eV, indirect, from Γ to the zone-boundary point k = (0, 0.5, 0). The least direct gap is 4.90 eV, at Γ. Here k is in the reciprocal axes of the conventional cell."], "on_the_method": {"caveats": ["Its layers, chains or molecules are all but unbound in this functional, so its volume probably depends on where the relaxation stopped."]}}, "run_times": {"this_calculation": ["The learned potential PET-MAD, first guess at the structure, which DFT may not use (48 atoms): 16 s on 4 vCPUs (AMD EPYC).", "revPBE single point (48 atoms, 18 k-points, spin-polarised): 3.0 min on 4 vCPUs (Intel Xeon).", "revPBE relaxation, 3 runs (48 atoms): from 6 s (12 k-points, 2 steps) to 54 s (18 k-points, 15 steps) on 16 vCPUs, summing to 79 s.", "revPBE single point with band energies, 2 runs (48 atoms, 12 k-points): 13 s (bands at 33 k-points) and 20 s (bands at 17 k-points) on 16 vCPUs (AMD EPYC).", "Together these used 43 vCPU-minutes."]}}